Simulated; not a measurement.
{"formula": "AgInGeTe4", "space_group": "I-4", "property": "point defect", "of": {"defect": "Sr on Ag's site"}, "method": {"name": "r²SCAN+rVV10 supercell at one k-point, searched from several starting structures in PBEsol, corrected for its size, and set against HSE06's band edges", "program": "VASP 6.6.1, with our DFT code for the band edges and the permittivity, and pydefect 0.10.1 for the correction"}, "notes": ["Charges from +1 to −1 were calculated, in a supercell of 56 atoms whose images lie 12.3 Å apart. There, at one mean-value k-point, away from Γ, VASP relaxed ten defect structures with PBEsol, and then, with r²SCAN+rVV10, the best at each charge that the defect held. A relaxation stops, often at its first step in the second functional, once it is predicted to gain under 4 meV more in the first or 8 meV in the second, and that gain is counted. One that runs out of steps may have up to 50 meV left. The size correction (after Kumagai and Oba) uses a static permittivity of 13.3 to 14.3 by axis.", "Only the nearest neighbours are listed, so longer bonds may be left out.", "The remaining notes are on the crystal's structure and ground state.", "r²SCAN+rVV10 puts Cu's and Ag's filled d levels too high, so such a compound's gap is typically 0.6 to 1.1 eV too narrow, and can close.", "With spin–orbit coupling a gap in r²SCAN+rVV10 is usually too narrow, so it needn't be nearer the real one than the gap without."], "caution": "Some of these results are doubtful; see the notes after them.", "structure": {"cell": {"a": 6.145, "c": 11.901}, "sites": [["Ag", "2a", 0, 0, 0], ["In", "2c", 0, 0.5, 0.25], ["Ge", "2b", 0, 0, 0.5], ["Te", "8g", 0.2054, 0.2677, 0.6329]], "relaxed_in": "r²SCAN+rVV10", "starting_structure": "a guess, made by putting other elements into another crystal's structure, and relaxing or resizing it with learned potentials"}, "values": {"host_band_gap_eV": 1.35, "stable_charges": [1, 0], "further_charges_may_be_stable": true, "transition_levels": [{"charges": "+1/0", "above_valence_band_eV": 1.31, "below_conduction_band_eV": 0.04, "kind": "shallow donor"}], "formation_energy_with_fermi_level_at_valence_band_top_eV": {"+1": 1.07, "0": 2.38}, "formation_energy_with_fermi_level_in_mid_gap_eV": 1.75, "growth_for_these_energies": {"favours_the_defect": "most", "chemical_potentials_from_elements_at_0_K_eV": {"Sr": -4.08, "Ag": -0.2}, "in_equilibrium_with": ["solid InGeTe₃ (structure by analogy)", "solid SrTe from the Materials Project"]}}, "ground_state": {"method": "r²SCAN+rVV10", "program": "our DFT code", "energy_above_hull_meV_per_atom": 0, "magnetic_order": "none"}, "notes_on_the_results": {"notes": ["Aligned by the mean electrostatic potential, HSE06's valence-band top lies 0.22 eV below r²SCAN+rVV10's, and its conduction-band bottom 0.20 eV above r²SCAN+rVV10's, whose gap is 0.93 eV with the supercell's settings. These values leave out spin–orbit coupling, which narrows the ground state's gap by 0.24 eV. Unless it is said below, a deep level stays put while those edges move, so its depth changes by that edge's shift.", "The level (+1/0) is shallow: no deeper state of its electron was found by a search that began in PBEsol, and a hydrogen-like model with a calculated band mass of 0.52 free-electron masses binds it by roughly 0.038 eV.", "At a charge of +1, it has 4 Te at 3.15 Å, where Ag had 4 Te at 2.80 Å.", "At a charge of −1 the extra electrons spread widely from each of the search's usual starting structures that settled in PBEsol, whose conduction band lies too low. So four distorted starting structures were relaxed again at a k-point where that band lies 0.10 eV higher. None gave a settled structure with those electrons localised in the gap. A DX centre isn't ruled out.", "The supercell's shape and volume were held, and the strain around this Sr reaches its images, so the formation energies may be too high or too low."], "on_the_method": {"known_error": "Twenty donors' levels were 0.15 eV from measured ones on average, but the seven deeper than 0.1 eV were 0.4 off and the worst 1.4; formation energies were 0.5 eV off for Schottky and Frenkel pairs, nearly all in halides, and a like calculation of neutral oxygen vacancies was 0.8 eV off."}}, "run_times": {"this_property": ["Our DFT code, r²SCAN single point, 2 runs (7 atoms): 10 s (4×4×4 k-mesh) and 28 s (200 k-points) on 4 vCPUs (AMD EPYC).", "Our DFT code, r²SCAN single point with band energies, 2 runs (7 atoms, 5×5×5 k-mesh): 14 s (bands at 6 k-points) and 27 s (bands at 87 k-points) on 4 vCPUs (AMD EPYC).", "Our DFT code, HSE06 single point with band energies (7 atoms, 75 k-points, bands at 2 k-points): 72 s on 16 vCPUs (AMD EPYC).", "Our DFT code, HSE06 single point (7 atoms, 75 k-points): 80 s on 16 vCPUs (AMD EPYC).", "Our DFT code, r²SCAN single point with band energies (7 atoms, 75 k-points, bands at 4 k-points): 8 s on 4 vCPUs (AMD EPYC).", "Our DFT code, r²SCAN DFPT Γ-point phonons, permittivity and Born charges with their ground state (7 atoms, 5×5×5 k-mesh, 7×7×7 k-mesh for the density and further k-points of its own for the field's response): 2.8 min on 16 vCPUs (AMD EPYC).", "pydefect, finite-size charge corrections, 9 runs: 2 to 3 s each on 4 vCPUs (Intel Xeon), summing to 19 s.", "Its runs, timed or not, include those on the perfect crystal, and any on an element, but not those behind its hull of competing phases."]}}